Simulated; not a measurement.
{"formula": "Gd2Cu2Cd", "space_group": "P4/mbm", "property": "plasma frequency and Fermi velocity", "method": {"name": "r²SCAN", "program": "The DFT code and BoltzTraP2 26.3.1", "known_error": "In our tests on 28 metals, its plasma frequencies missed the measured ones by 13% in the median and were mostly too high, most of all in the magnets Fe and FeSn, at 1.7 and 2.6 times the measured."}, "notes": ["BoltzTraP2 interpolated the bands from 644 irreducible k-points. The sums over the Fermi surface are at 300 K, without spin–orbit coupling. The plasma frequency is Drude's, unscreened. All electrons are taken to have one mean free path λ, which isn't calculated. Correlations that make electrons heavier are left out.", "These are the figures of the magnetic order that is given, and can change much with that order.", "The remaining notes are on the crystal's structure and ground state.", "r²SCAN can choose the wrong magnetic order in a metal."], "values": {"plasma_frequency_eV": 3.64, "rms_fermi_velocity_1e5_m_per_s": 3.88, "resistivity_times_mean_free_path_1e-16_ohm_m2": 16.1, "lowest_plasma_frequency_eV": 3.45, "highest_plasma_frequency_eV": 4.0, "resistivity_times_mean_free_path_along_best_axis_1e-16_ohm_m2": 11.9, "resistivity_times_mean_free_path_along_worst_axis_1e-16_ohm_m2": 19.6, "spin_polarisation_of_current_percent": -17}, "structure": {"cell": {"a": 7.525, "c": 3.798}, "sites": [["Gd", "4g", 0.1742, 0.6742, 0], ["Cu", "4h", 0.3807, 0.8807, 0.5], ["Cd", "2b", 0, 0, 0.5]], "relaxed_in": "r²SCAN", "starting_structure": "a calculated one from the Open Quantum Materials Database"}, "ground_state": {"method": "r²SCAN", "program": "dft", "energy_above_hull_meV_per_atom": 11, "magnetic_order": "ferromagnetic"}, "notes_on_the_results": {"notes": ["The plasma frequency is 3.45 eV in the ab plane and 4.00 along c, with a root mean square of 3.64.", "The resistivity times λ is 19.6 × 10⁻¹⁶ Ω m² in the ab plane and 11.9 along c, with a harmonic mean of 16.1.", "The mean plasma frequency is 2.34 eV for the majority spin and 2.79 eV for the minority spin, which add in squares. In these sums the two spins have 0.43 and 0.29 states per eV and atom, with root-mean-square velocities of 3.23 and 4.68 × 10⁵ m/s. With one relaxation time, the current's spin polarisation is 17%, in favour of the minority spin.", "The remaining notes are on the crystal's structure and ground state.", "The crystal lies 11 meV per atom above another structure of this formula, one built by analogy with a form of Nd₂Cu₂Cd, in space group Cmmm."]}, "run_times": {"this_property": ["r²SCAN single point with band energies, 12 runs (10 atoms, 400 k-points, spin-polarised): from 29 s (bands at 48 k-points) to 47 s (bands at 160 k-points) on 16 vCPUs (AMD EPYC), summing to 7.1 min.", "BoltzTraP2, band interpolation and Boltzmann transport, 4 runs (10 atoms): from 7 s (19 bands, 48 irreducible k-points) to 20 s (19 bands, 644 irreducible k-points) on 4 vCPUs (AMD EPYC), summing to 46 s.", "Together these used 1.9 vCPU-hours."]}}